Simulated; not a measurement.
{"formula": "HfCrRuAl", "space_group": "F-43m", "property": "band gap and magnetic moments under pressure", "method": {"name": "r²SCAN, from cells of slightly less and more volume with the shape and atoms relaxed, at 0 K", "program": "dft", "known_error": "In our tests of r²SCAN on nine mostly stiff crystals without moments, the gap's dE/d ln V was on average 1.0 eV from the measured one and its dE/dP 7 meV per GPa, though a soft crystal's error per GPa can be many times that, and those tests say nothing of a magnet's slopes."}, "notes": ["The slopes leave out spin–orbit coupling, which can change them.", "The remaining notes are on the crystal's structure and ground state.", "r²SCAN can choose the wrong magnetic order, or give one to a crystal that really has none."], "caution": "The crystal's structure or ground state is in some doubt; see the notes after the results.", "structure": {"cell": {"a": 6.278}, "sites": [["Hf", "4a", 0, 0, 0], ["Cr", "4c", 0.25, 0.25, 0.25], ["Ru", "4d", 0.75, 0.75, 0.75], ["Al", "4b", 0.5, 0.5, 0.5]], "relaxed_in": "r²SCAN", "starting_structure": "a calculated one from the Open Quantum Materials Database"}, "values": {"gap_slope_with_pressure_meV_per_GPa": 8.5, "gap_slope_with_log_volume_eV": -1.43, "least_direct_gap_slope_with_log_volume_eV": -1.61, "log_moment_slope_with_log_volume": 0.85, "hydrostatic_bulk_modulus_GPa": 169}, "ground_state": {"method": "r²SCAN", "program": "dft", "energy_above_hull_meV_per_atom": 0, "band_gap_eV": 0.26, "band_gap_with_spin_orbit_eV": 0.25, "magnetic_order": "ferromagnetic"}, "notes_on_the_results": {"notes": ["With 1% less and more volume (steps of 0.01 in ln V), and the shape and atoms relaxed, in the same magnetic order, the pressure changes by +1.72 and −1.65 GPa, which is a bulk modulus of 169 GPa.", "The r²SCAN gap changes by +14 meV when squeezed and by −14 meV when stretched, so dE/d ln V is −1.43 eV and dE/dP is 8.5 meV per GPa.", "The least direct gap changes by +16 meV when squeezed and by −16 meV when stretched, so its dE/d ln V is −1.61 eV and its dE/dP is 9.5 meV per GPa.", "The integral of the spin density's size, which is 1.03 μB per atom, changes by −0.84% when squeezed and by +0.86% when stretched, so d ln m/d ln V is 0.85. The net moment doesn't change.", "The remaining notes are on the crystal's structure and ground state.", "Calculated moments can open a gap as narrow as this crystal's in one that is really a metal, as r²SCAN's do in TaSe₂, though a real gap may also be wider."]}, "run_times": {"this_property": ["r²SCAN relaxation in a fixed cell, 3 runs (4 atoms, 9×9×9 k-mesh, spin-polarised, 1 step): 19 s each on 4 vCPUs (Intel Xeon), summing to 57 s.", "r²SCAN single point with band energies, 3 runs (4 atoms, 9×9×9 k-mesh, bands at 75 k-points, spin-polarised): 23 to 26 s each on 4 vCPUs (Intel Xeon), summing to 74 s.", "Together these used 8.7 vCPU-minutes."]}}